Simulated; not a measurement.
{"material": "amorphous SiO₂/largely crystalline HfO₂ with an oxide layer of 75% P and 25% Nb", "family": "dipole layers between amorphous silica and largely crystalline hafnia", "design": {"dopant": "Nb", "codopant": "P", "share": 75}, "added_cations_1e14_per_cm2": {"Nb": 1.81, "P": 5.44}, "method": "Learned potentials made this structure. NEP89 quenched the two films, and PET-MAD relaxed them, and then, with every mass set to 25 u, melted the middle of the stack at 5000 K, held it at 3200 K for 4.5 ps, cooled it to 1400 K in 9 ps and then to 100 K, and relaxed it. r²SCAN at 500 eV (PAW, Γ point, dipole correction) then relaxed it for up to 12 steps, towards 0.12 eV/Å. Atoms tagged 0 stayed where the potentials put them, and those tagged 2 moved as one body. The undoped stacks' and crystalline oxides' values were calculated beforehand in the DFT code, with the same PAW files. A threshold shift is the vacuum step of a blank, which is the same stack with a layer of HfO₂, less this stack's. Each film's order is measured by the strongest Bragg peak of its outermost 12 cations, which is 1 in a perfect crystal. With only that many atoms, even a glass has a sizeable peak by chance. They are mostly atoms that are held during the melt, so either film can be less ordered nearer the layer. A cell counts only if a chain of bonds to oxygen joins the silica to the hafnia. By our own rule, a bond is within 1.25 times the sum of two covalent radii, or 3.1 Å for Ag, Cd, Hg, Tl, Pb, Bi and Po. This test wasn't applied to the blank's cells, or to those of the check against measurements. In trials with P alone, no chain of bonds joined the silica to the hafnia in 3 of 16 cells. The shift of such a cell is that of two separate faces with the oxide between them, and not of a bonded gate stack.", "check_against_measurements": "This method missed its check: for six elements, differences between mean shifts were 0.32 V off, where 0.25 was allowed and predicting no change gives 0.44. That supports a large change's direction, and not its size. The other quantities are unchecked. No measured shift was compared for Nb. No measured shift was compared for P.", "limits": "There is no silicon channel, gate metal or fixed charge, and the layer was put at the interface by hand. The potentials have no explicit long-range electrostatics. PET-MAD's energies favour large dipoles more than r²SCAN's do, so it probably exaggerates differences between layers. The slab's free faces can set its gap. The melt's height is fixed by an assumed volume for each oxide, which the added thickness mostly repeats.", "zero_of_the_shifts": "The blank only adds HfO₂ to HfO₂, which should shift nothing, yet its vacuum step lies 0.26 ± 0.05 V from that of the stack with no layer, for an unknown cause. So the zero of these shifts is unsure by about that much, and those from the blank were mostly more negative than the measured ones.", "threshold_shift_of_all_cells_V": {"mean": -0.595, "standard_error": 0.086, "cells": 114, "mean_from_the_stack_with_no_layer": -0.318}, "left_out_of_the_mean_because": "the gap was under 0.2 eV", "r2SCAN": {"vacuum_step_hafnia_less_silica_eV": -4.591, "slab_gap_eV": 0.012, "highest_filled_state_shares": {"O": 0.96, "Si": 0.03, "Hf": 0.0, "Nb": 0.0, "P": 0.0}, "lowest_empty_state_shares": {"O": 0.36, "Si": 0.0, "Hf": 0.15, "Nb": 0.48, "P": 0.01}, "threshold_shift_V": 3.315, "largest_force_left_eV_per_angstrom": 0.112, "dopants": {"Nb": {"effective_coordination_number": 4.92, "oxygen_bond_angstrom": 1.958, "share_of_its_oxygens_on_Si": 0.09, "share_of_its_oxygens_on_Hf": 0.82}, "P": {"effective_coordination_number": 3.91, "oxygen_bond_angstrom": 1.538, "share_of_its_oxygens_on_Si": 0.21, "share_of_its_oxygens_on_Hf": 0.67}}, "strongest_Bragg_peak_of_the_outermost": {"Hf": 1.0, "Si": 0.66}, "fewest_bonds_to_cut_to_part_the_films": 5, "Si_O_Si_bridges": 44, "oxygens_on_one_Si": 8, "O_O_bonds": 0}, "structure_from_the_learned_potentials": {"cell_angstrom": [10.5, 10.5, 30.0], "elements": "O O O O O O Si O Si Si Si O O O O O Si Si Si O O O O O O Si Si Si O O O Si O O O O Si O O O O Si O O O O Si Si O O Si Si O O Si O O O O O Si Si Si Si O O O Si O O O Si O O Hf O O Hf Hf Hf O O O Hf O O O O Hf O O O Hf O O Hf O O O O Hf O Hf O O Hf O O O O O O Hf Hf Hf O Hf Hf O O O Hf Hf O Hf O O O Hf O Hf O O O O O O O O Hf Hf O O Hf O O O O O O O Nb P O P O P P O P O O O O O O P O Nb O O O", "tags": "0100011001001011101011011001110111101000011011110111000011000001101010102222111211211221221221212221112212222111221111111222111212112121212222111111111111111111111111111111", "positions_angstrom": [[2.609, 7.785, 8.158], [7.67, 6.028, 12.132], [5.663, 5.964, 8.375], [4.306, 8.141, 6.21], [8.296, 1.01, 6.047], [7.271, 8.673, 11.909], [8.638, 4.751, 12.449], [8.242, 5.737, 7.37], [5.286, 4.387, 8.309], [0.378, 6.515, 11.491], [10.488, 8.053, 6.324], [6.395, 3.799, 7.3], [4.008, 5.299, 11.844], [2.153, 3.563, 5.59], [5.348, 3.961, 9.854], [1.115, 9.505, 9.508], [3.095, 6.008, 12.982], [8.825, 5.439, 5.884], [1.253, 7.979, 9.001], [3.838, 4.085, 7.647], [4.19, 1.354, 9.504], [4.035, 7.222, 13.605], [0.274, 1.742, 5.88], [6.616, 3.095, 14.162], [6.934, 0.904, 12.634], [6.728, 1.001, 6.377], [0.624, 3.317, 6.124], [6.668, 2.515, 12.63], [7.706, 7.064, 9.692], [7.885, 3.383, 11.951], [6.477, 1.127, 8.005], [5.428, 0.427, 9.07], [1.654, 6.581, 12.509], [6.022, 10.394, 10.481], [8.769, 4.586, 14.124], [6.797, 8.0, 7.394], [2.757, 1.748, 10.135], [1.538, 8.068, 5.806], [9.853, 0.628, 8.075], [2.889, 5.972, 6.135], [6.051, 10.086, 5.953], [4.364, 8.684, 14.164], [1.647, 1.508, 8.992], [4.785, 4.361, 5.23], [5.186, 2.854, 12.092], [2.941, 3.267, 10.669], [4.359, 3.878, 11.13], [0.427, 0.469, 9.281], [9.567, 6.902, 5.586], [10.097, 5.082, 11.806], [6.335, 10.004, 12.009], [8.047, 7.377, 11.259], [9.976, 4.324, 5.554], [4.895, 9.647, 8.275], [7.15, 6.618, 8.188], [6.222, 2.207, 5.393], [2.805, 4.939, 14.172], [1.117, 6.789, 10.083], [7.487, 4.775, 5.121], [0.604, 3.731, 7.679], [3.409, 4.463, 6.113], [5.507, 8.925, 6.956], [6.265, 3.812, 5.679], [7.788, 3.713, 15.056], [5.069, 9.599, 13.041], [0.049, 7.833, 7.976], [3.782, 2.223, 20.551], [2.859, 7.511, 6.575], [9.647, 7.595, 11.531], [9.984, 9.557, 5.975], [10.324, 0.833, 10.761], [9.77, 0.587, 6.468], [8.9, 3.606, 22.865], [1.907, 8.856, 22.872], [7.15, 10.27, 23.35], [3.65, 1.21, 24.879], [0.176, 4.621, 20.985], [3.628, 6.952, 18.512], [0.285, 0.616, 19.649], [5.402, 2.357, 24.453], [1.632, 7.067, 15.269], [6.82, 2.464, 20.736], [3.656, 8.902, 24.83], [5.069, 1.737, 17.169], [5.445, 3.243, 18.522], [1.903, 6.135, 23.062], [7.153, 6.461, 24.874], [10.411, 7.22, 20.91], [7.152, 5.02, 23.349], [1.903, 3.607, 22.868], [0.435, 5.669, 17.361], [5.405, 3.604, 22.866], [3.651, 10.269, 23.354], [2.918, 9.218, 14.874], [8.902, 8.854, 22.868], [9.544, 8.933, 17.461], [0.154, 6.461, 24.876], [5.401, 0.883, 23.064], [7.152, 1.212, 24.875], [8.757, 9.909, 19.138], [1.924, 5.134, 15.878], [5.369, 8.735, 15.531], [8.901, 2.358, 24.45], [3.653, 3.652, 24.824], [3.682, 7.922, 20.341], [1.904, 7.606, 24.454], [1.902, 0.884, 23.064], [0.152, 1.212, 24.877], [3.654, 6.459, 24.875], [9.151, 7.344, 18.726], [5.366, 8.36, 18.111], [3.636, 4.74, 21.209], [0.152, 10.271, 23.353], [3.652, 5.02, 23.348], [8.83, 8.46, 20.71], [4.742, 3.368, 16.137], [5.405, 4.007, 20.555], [1.95, 3.586, 20.746], [9.011, 4.587, 19.074], [0.636, 9.091, 18.9], [1.828, 6.547, 19.428], [5.403, 7.607, 24.45], [1.902, 2.357, 24.452], [0.151, 8.902, 24.828], [5.525, 8.563, 20.868], [5.778, 6.559, 16.488], [7.126, 4.854, 21.212], [8.902, 0.881, 23.062], [1.545, 8.329, 20.593], [5.4, 8.855, 22.865], [7.32, 0.907, 19.693], [7.044, 10.021, 21.136], [5.403, 6.132, 23.06], [7.11, 7.49, 20.731], [7.15, 8.903, 24.825], [1.984, 3.397, 18.675], [7.152, 3.654, 24.826], [3.464, 5.444, 17.09], [0.149, 3.654, 24.823], [0.152, 5.022, 23.35], [8.903, 7.607, 24.453], [8.903, 6.134, 23.062], [0.097, 9.821, 21.252], [8.714, 3.613, 20.775], [1.498, 3.185, 16.234], [7.293, 1.565, 17.771], [2.26, 0.881, 11.438], [5.036, 0.604, 19.105], [0.65, 9.115, 16.179], [7.544, 8.358, 16.8], [5.157, 5.61, 19.031], [10.346, 5.896, 19.07], [1.785, 2.397, 17.497], [0.651, 9.963, 12.776], [3.806, 0.753, 20.101], [6.393, 0.841, 15.773], [7.797, 1.144, 16.334], [6.067, 8.044, 16.75], [0.472, 1.986, 12.923], [0.765, 0.783, 12.089], [8.824, 0.056, 16.426], [2.489, 0.188, 19.6], [0.634, 1.451, 17.816], [9.096, 1.791, 19.956], [0.972, 1.948, 20.878], [4.181, 10.292, 21.238], [1.978, 8.423, 15.858], [7.178, 4.421, 16.394], [5.451, 4.739, 17.185], [8.518, 2.348, 15.698], [3.08, 1.559, 17.304], [2.803, 8.211, 17.151]]}, "structure_after_r2SCAN": {"cell_angstrom": [10.5, 10.5, 30.0], "elements": "O O O O O O Si O Si Si Si O O O O O Si Si Si O O O O O O Si Si Si O O O Si O O O O Si O O O O Si O O O O Si Si O O Si Si O O Si O O O O O Si Si Si Si O O O Si O O O Si O O Hf O O Hf Hf Hf O O O Hf O O O O Hf O O O Hf O O Hf O O O O Hf O Hf O O Hf O O O O O O Hf Hf Hf O Hf Hf O O O Hf Hf O Hf O O O Hf O Hf O O O O O O O O Hf Hf O O Hf O O O O O O O Nb P O P O P P O P O O O O O O P O Nb O O O", "tags": "0100011001001011101011011001110111101000011011110111000011000001101010102222111211211221221221212221112212222111221111111222111212112121212222111111111111111111111111111111", "positions_angstrom": [[2.609, 7.785, 8.158], [7.919, 5.936, 12.082], [5.663, 5.964, 8.375], [4.306, 8.141, 6.21], [8.296, 1.01, 6.047], [7.485, 8.603, 11.879], [8.911, 4.647, 12.294], [8.242, 5.737, 7.37], [5.286, 4.387, 8.309], [0.579, 6.468, 11.41], [10.488, 8.053, 6.324], [6.395, 3.799, 7.3], [4.277, 5.297, 11.611], [2.153, 3.563, 5.59], [5.468, 3.806, 9.777], [1.104, 9.518, 9.524], [3.366, 5.949, 12.764], [8.825, 5.439, 5.884], [1.264, 8.015, 8.976], [3.838, 4.085, 7.647], [4.211, 1.216, 9.678], [4.345, 7.11, 13.441], [0.274, 1.742, 5.88], [6.947, 3.004, 13.984], [7.19, 0.853, 12.467], [6.728, 1.001, 6.377], [0.624, 3.317, 6.124], [6.918, 2.457, 12.446], [7.782, 7.027, 9.676], [8.106, 3.335, 11.75], [6.477, 1.127, 8.005], [5.462, 0.4, 9.074], [1.895, 6.534, 12.407], [6.209, 10.299, 10.384], [9.114, 4.478, 13.964], [6.797, 8.0, 7.394], [2.76, 1.692, 10.236], [1.538, 8.068, 5.806], [9.853, 0.628, 8.075], [2.889, 5.972, 6.135], [6.051, 10.086, 5.953], [4.646, 8.572, 13.998], [1.671, 1.509, 9.062], [4.785, 4.361, 5.23], [5.397, 2.809, 12.04], [3.058, 3.21, 10.744], [4.522, 3.78, 11.068], [0.414, 0.492, 9.301], [9.567, 6.902, 5.586], [10.354, 5.018, 11.666], [6.58, 9.949, 11.892], [8.235, 7.303, 11.213], [9.976, 4.324, 5.554], [4.895, 9.647, 8.275], [7.15, 6.618, 8.188], [6.222, 2.207, 5.393], [3.143, 4.767, 13.865], [1.259, 6.778, 10.009], [7.487, 4.775, 5.121], [0.604, 3.731, 7.679], [3.409, 4.463, 6.113], [5.507, 8.925, 6.956], [6.265, 3.812, 5.679], [8.147, 3.565, 14.852], [5.319, 9.563, 12.948], [0.049, 7.833, 7.976], [4.059, 1.865, 20.177], [2.859, 7.511, 6.575], [9.834, 7.529, 11.496], [9.984, 9.557, 5.975], [10.262, 0.842, 10.755], [9.77, 0.587, 6.468], [9.234, 3.248, 22.436], [2.241, 8.499, 22.442], [7.485, 9.913, 22.921], [3.985, 0.853, 24.45], [0.498, 4.295, 20.592], [3.967, 6.581, 18.14], [0.573, 0.294, 19.241], [5.736, 2.0, 24.024], [2.053, 6.819, 15.109], [7.149, 2.142, 20.322], [3.99, 8.544, 24.401], [5.347, 1.445, 16.695], [5.674, 2.879, 18.154], [2.238, 5.777, 22.633], [7.487, 6.104, 24.445], [10.74, 6.888, 20.516], [7.486, 4.663, 22.92], [2.237, 3.249, 22.438], [0.676, 5.357, 16.957], [5.74, 3.246, 22.437], [3.986, 9.912, 22.924], [3.195, 9.067, 14.684], [9.236, 8.497, 22.439], [9.796, 8.636, 17.036], [0.488, 6.104, 24.447], [5.735, 0.526, 22.635], [7.487, 0.854, 24.446], [9.06, 9.624, 18.708], [2.195, 4.81, 15.513], [5.618, 8.622, 15.416], [9.236, 2.001, 24.021], [3.988, 3.295, 24.395], [3.99, 7.554, 20.001], [2.239, 7.248, 24.025], [2.237, 0.527, 22.634], [0.486, 0.855, 24.448], [3.988, 6.102, 24.446], [9.432, 7.056, 18.349], [5.806, 8.126, 17.983], [3.938, 4.379, 20.814], [0.487, 9.914, 22.924], [3.987, 4.663, 22.919], [9.176, 8.14, 20.262], [5.008, 3.064, 15.744], [5.72, 3.67, 20.134], [2.258, 3.235, 20.309], [9.309, 4.277, 18.681], [0.898, 8.758, 18.54], [2.142, 6.207, 19.012], [5.737, 7.249, 24.021], [2.237, 2.0, 24.023], [0.486, 8.545, 24.399], [5.87, 8.226, 20.34], [5.84, 6.385, 16.29], [7.46, 4.506, 20.814], [9.236, 0.524, 22.633], [1.881, 7.995, 20.147], [5.735, 8.498, 22.436], [7.599, 0.592, 19.261], [7.381, 9.69, 20.711], [5.737, 5.775, 22.631], [7.464, 7.164, 20.399], [7.484, 8.546, 24.396], [2.261, 3.012, 18.272], [7.487, 3.297, 24.397], [3.673, 5.056, 16.811], [0.484, 3.296, 24.394], [0.486, 4.664, 22.92], [9.237, 7.249, 24.024], [9.238, 5.776, 22.633], [0.41, 9.503, 20.855], [9.039, 3.275, 20.342], [1.787, 2.844, 15.828], [7.537, 1.245, 17.362], [2.169, 0.91, 11.542], [5.32, 0.276, 18.702], [0.968, 8.845, 15.912], [7.835, 8.002, 16.451], [5.477, 5.285, 18.778], [10.645, 5.596, 18.667], [2.072, 2.03, 17.066], [0.464, 10.177, 12.938], [4.108, 0.406, 19.696], [6.732, 0.634, 15.292], [8.106, 0.902, 15.916], [6.342, 7.805, 16.529], [0.337, 2.244, 12.778], [0.628, 0.922, 12.148], [9.091, -0.223, 16.018], [2.775, -0.155, 19.229], [0.921, 1.087, 17.401], [9.383, 1.464, 19.516], [1.228, 1.632, 20.493], [4.504, 9.942, 20.827], [2.324, 8.2, 15.656], [7.501, 4.288, 16.173], [5.725, 4.427, 16.882], [8.856, 2.162, 15.447], [3.363, 1.196, 16.893], [3.17, 8.033, 16.946]]}, "notes_on_the_results": {"note": "This is one small cell. Its step scatters from cell to cell by 0.6 to 1.2 V, depending on the layer, so only the mean of many is a prediction. A state's shares are as the DFT code divides it among the atoms, and another division would give other shares. In 30 of the 114 cells in the mean, cutting 3 bonds or fewer would part the two films. The other 84 have a mean shift of −0.62 ± 0.10 V."}, "run_times": ["melt and quench of 2 cells with the learned potential PET-MAD, 64 runs (172 atoms): 2,128 to 6,033 s each on 4 vCPUs (AMD EPYC, Intel Xeon).", "r²SCAN relaxation, 127 runs (172 atoms): 105 to 955 s each on 16 vCPUs (AMD EPYC, Intel Xeon).", "HSE06 single point, 3 runs (172 atoms): 422 to 523 s each on 16 vCPUs (AMD EPYC, Intel Xeon)."]}